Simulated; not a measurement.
{"formula": "BaCu4S3", "space_group": "Pnma", "property": "Bader charges", "method": {"name": "r²SCAN, with Bader's analysis of the density", "program": "our DFT code", "known_error": "In our tests on over 100 crystals, our DFT code's and VASP's mean charges of an element differed by 0.01 e in the median, and by about 0.3 e at most, in perchlorates, where our DFT code's match a calculation with all the electrons."}, "notes": ["Sites are numbered by element in the order of the structure's list, and are given only where an element's atoms differ by 0.05 e or more.", "A Bader charge is not an oxidation state: in a salt it's usually smaller, and in an alloy it also counts how the atoms share the space.", "Our own script averages the atoms' charges, and gives any maximum of the density on a bond between two like atoms of a non-metal or metalloid to those atoms.", "The remaining notes are on the crystal's structure and ground state.", "r²SCAN puts Cu's and Ag's filled d levels too high, so such a compound's gap is typically 0.6 to 1.1 eV too narrow, and can close."], "caution": "The crystal's structure or ground state is in some doubt; see the notes after the results.", "values": {"mean_charges_e": {"Ba": 1.46, "Cu": 0.4, "S": -1.02}, "charges_of_unlike_sites_e": {"Cu1": 0.39, "Cu2": 0.43, "Cu3": 0.36, "Cu4": 0.41}, "mean_basin_volumes_Å3": {"Ba": 25.4, "Cu": 13.0, "S": 22.9}}, "structure": {"cell": {"a": 10.302, "b": 4.007, "c": 14.156}, "sites": [["Ba", "4c", 0.2446, 0.25, 0.0004], ["Cu", "4c", 0.0344, 0.25, 0.3587], ["Cu", "4c", 0.185, 0.25, 0.748], ["Cu", "4c", 0.4355, 0.25, 0.7528], ["Cu", "4c", 0.4684, 0.25, 0.3496], ["S", "4c", 0.0599, 0.25, 0.6105], ["S", "4c", 0.248, 0.25, 0.3144], ["S", "4c", 0.4492, 0.25, 0.5983]], "relaxed_in": "r²SCAN", "starting_structure": "a measured one from the Crystallography Open Database"}, "ground_state": {"method": "r²SCAN", "program": "our DFT code", "energy_above_hull_meV_per_atom": 10, "magnetic_order": "none"}, "notes_on_the_results": {"notes": ["The remaining notes are on the crystal's structure and ground state.", "The crystal's relaxation moved far from the starting structure.", "Its cell's c ends 7% longer than in the measured structure from which it began, which is beyond the usual error."]}, "run_times": {"this_property": ["Our DFT code, r²SCAN single point with Bader charges (32 atoms, 72 k-points): 38 s on 16 vCPUs (AMD EPYC)."]}}